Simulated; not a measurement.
{"formula": "CaAcBiTe", "space_group": "R3m", "property": "relaxed structure and formation energy", "method": {"name": "r²SCAN+rVV10", "program": "our DFT code", "known_error": "On compounds with a large volume per atom in our tests, it missed measured formation enthalpies by 0.06 eV per atom and volumes by 1.7% on average."}, "notes": ["A learned potential took the relaxation's first steps, and DFT finished it. No distortion of lower symmetry was looked for, except any that an order of spins or orbitals brings, so the crystal may be unstable against one.", "The values with spin–orbit coupling rest on a further run, with no atom moved. All the others leave it out. In our tests on six compounds, our DFT code and VASP differed by 0.01 eV per atom on average in the coupling's effect on the formation energy.", "The hull is built from a list of measured and predicted phases of these elements, in the same method. Most of those were relaxed by a learned potential and then loosely by DFT, which in a few left the potential's cell as it was.", "Without spin–orbit coupling, which lowers free atoms of Tl, Pb, Bi and Po, the cohesive energy is too high.", "The formation energy is relative to fcc Ca, fcc Ac, rhombohedral Bi and trigonal Te.", "Our list of phases has no other structure of this formula, so none was compared.", "Actinium has no stable isotope, so this crystal is radioactive.", "Its two gaps alone don't show whether spin–orbit coupling has inverted the bands.", "Without spin–orbit coupling, the gap in r²SCAN+rVV10 of a compound of Pb, Bi or Po can be far wider than the real one, as it is in PbTe and Bi₂Te₃.", "With spin–orbit coupling a gap in r²SCAN+rVV10 is usually too narrow, unless the bands are inverted, so it needn't be nearer the real one than the gap without."], "caution": "Some of these results are doubtful; see the notes after them.", "structure": {"cell": {"a": 4.73, "c": 22.679}, "sites": [["Ca", "3a", 0, 0, 0], ["Ac", "3a", 0, 0, 0.4941], ["Bi", "3a", 0, 0, 0.7434], ["Te", "3a", 0, 0, 0.2517]], "relaxed_in": "r²SCAN+rVV10", "before_relaxation": {"source": "a calculated one from the Alexandria database", "space_group": "R3m", "cell": {"a": 4.762, "c": 22.825}, "sites": [["Ca", "3a", 0, 0, 0], ["Ac", "3a", 0, 0, 0.4946], ["Bi", "3a", 0, 0, 0.7438], ["Te", "3a", 0, 0, 0.2515]]}}, "values": {"formation_energy_eV_per_atom": -1.538, "energy_above_hull_meV_per_atom": 70, "cohesive_energy_eV_per_atom": 4.31, "band_gap_eV": 0.62, "gap_is_direct": false, "least_direct_gap_eV": 1.2, "density_g_per_cm3": 6.84, "volume_Å3_per_atom": 36.62, "magnetic_order": "none", "formation_energy_with_spin_orbit_eV_per_atom": -1.526, "band_gap_with_spin_orbit_eV": 0.15, "least_direct_gap_with_spin_orbit_eV": 0.81, "dimensions_of_bonding": 3, "is_polar": true, "nearest_neighbours_Å": {"Ca–Bi": 3.24, "Ca–Te": 3.3, "Ac–Bi": 3.33}, "neighbours": {"Ca": "3 Bi at 3.24 Å and 3 Te at 3.30 Å", "Ac": "3 Bi at 3.33 Å and 3 Te at 3.42 Å", "Bi": "3 Ca at 3.24 Å and 3 Ac at 3.33 Å", "Te": "3 Ca at 3.30 Å and 3 Ac at 3.42 Å [TeCa₃Ac₃ octahedron]"}, "lowest_mixture_of_other_formulas": [{"formula": "AcBi", "space_group": "Fm-3m", "share_of_atoms": 0.5, "formation_energy_eV_per_atom": -1.29, "structure_is_by_analogy": true}, {"formula": "CaTe", "space_group": "Fm-3m", "share_of_atoms": 0.5, "formation_energy_eV_per_atom": -1.927, "structure_is_from": "the Materials Project"}], "energy_above_that_mixture_meV_per_atom": 70}, "notes_on_the_results": {"notes": ["With a gap as narrow as this crystal's, r²SCAN+rVV10 can put the wrong valley lowest, as it does in Ge.", "Through its 3 Te, Ca shares edges with 3 Ac, and corners with 6 Ca (Ca–Te–Ca 92°) and 3 Ac. Through its 3 Te, Ac shares edges with 3 Ca, and corners with 3 Ca and 6 Ac (Ac–Te–Ac 87°). That count leaves out Bi.", "No moments survive from a start with parallel spins.", "The band gap is indirect, from Γ to the zone-boundary point k = (0, 0.5, 1). The least direct gap lies at the zone-boundary point k = (0, 0.5, 1). Here k is in the reciprocal axes of the conventional cell."]}, "run_times": {"relaxation_and_ground_state": ["The learned potential PET-MAD, first guess at the structure, which DFT may not use (4 atoms): 14 s on 4 vCPUs (AMD EPYC).", "Our DFT code, r²SCAN+rVV10 single point, 3 runs (4 atoms): from 17 s (108 k-points) to 45 s (64 k-points, spin-polarised) on 4 vCPUs (Intel Xeon), summing to 83 s.", "Our DFT code, r²SCAN+rVV10 relaxation, 2 runs (4 atoms): 82 s (256 k-points, 5 steps) and 2.7 min (108 k-points, 11 steps) on 4 vCPUs (Intel Xeon).", "Our DFT code, r²SCAN+rVV10 single point with band energies, 2 runs (4 atoms, 196 k-points): 21 s (bands at 8 k-points) and 33 s (bands at 98 k-points) on 4 vCPUs (Intel Xeon).", "Our DFT code, r²SCAN+rVV10+SOC single point with band energies (4 atoms, 108 k-points, bands at 10 k-points): 56 s on 4 vCPUs (Intel Xeon).", "Our DFT code, r²SCAN+rVV10+SOC single point with band energies (4 atoms, 108 k-points, with a search for the band edges over many further k-points): 61 s on 16 vCPUs (Intel Xeon).", "Together these used 46 vCPU-minutes."]}}